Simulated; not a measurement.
{"formula": "Y4Co3C5", "space_group": "C2/m", "property": "orbital make-up of the electronic states", "method": {"name": "r²SCAN, with Löwdin's projections of the states", "program": "our DFT code", "known_error": "In our tests on 61 crystals, our DFT code and VASP agreed within 0.05 eV on a centre and 1 point on a share nine times in ten, but another choice of orbitals often changes a share by 10 to 60% of itself, and typically moves a centre by 0.1 eV, or by 0.3 for an early metal's d and 0.7 for a metal's p."}, "notes": ["Our DFT code projects the states on free atoms' orbitals, made orthogonal by Löwdin's method, and our own script averages over energy, so counts and shares are approximate.", "A shell's centre is the mean energy of the middle 80% of its filled states, over all its element's atoms, and its marks are the means around their 10% and 90% points. Its count includes its share of the bonds, so a formally empty shell has one too.", "Energies are from the Fermi level, and states are counted down to −12 eV, or −17 for Y 4d and C 2p. A shell may have gaps between its marks, so its centre is a mean and needn't be a level. Weight in a distant band can pull a mark far out, and the centre too.", "Densities of states are of both spins, and are converged to about 5%, except beside narrow peaks and in dips. Those at the Fermi level are averaged over about 0.1 eV, so beside a steep edge they take in its tail.", "The rest of the states lies in shells that aren't named, such as most elements' outer s, or in no orbital, as between the atoms. Most metals' empty p shells aren't projected on, so their neighbours' counts and shares take in part of that weight.", "The d shell of Y is wide enough to take in part of the neighbours' states, so its weight in the filled states and at the Fermi level can be too high.", "The remaining notes are on the crystal's structure and ground state.", "r²SCAN puts the magnetic metals Cr, Fe and Co too low in energy beside many of their compounds, so one that has been made can seem unstable, most of all where that element is among its competing phases.", "r²SCAN can give a metal moments that are too large, or that the real one lacks, and can choose the wrong order."], "caution": "The crystal's structure or ground state is in some doubt; see the notes after the results.", "values": {"filled_shells": {"Y 4d": {"electrons_per_atom": 2.0, "centre_eV": -2.87, "lower_mark_eV": -8.3, "upper_mark_eV": -0.4}, "Co 3d": {"electrons_per_atom": 7.7, "centre_eV": -2.05, "lower_mark_eV": -4.4, "upper_mark_eV": -0.7}, "C 2p": {"electrons_per_atom": 3.3, "centre_eV": -4.83, "lower_mark_eV": -8.8, "upper_mark_eV": -1.6}}, "states_at_the_fermi_level_per_eV_per_atom": 0.33, "mean_states_per_eV_per_atom_in_ranges_from_the_fermi_level": {"−1.5 to 0 eV": 0.67, "−0.3 to 0 eV": 0.37, "0 to 0.3 eV": 0.47, "0 to 1.5 eV": 0.5}, "shares_at_the_fermi_level_percent": {"Y 4d": 45, "Co 3d": 32, "C 2p": 14, "the rest": 9}, "states_at_the_fermi_level_per_eV_per_atom_of_its_element": {"Y 4d": 0.45, "Co 3d": 0.42, "C 2p": 0.11}}, "structure": {"cell": {"a": 11.165, "b": 3.713, "c": 9.37, "beta": 114.5}, "sites": [["Y", "4i", 0.1039, 0, 0.395], ["Y", "4i", 0.2552, 0, 0.8323], ["Co", "2a", 0, 0, 0], ["Co", "4i", 0.4566, 0, 0.166], ["C", "2b", 0, 0.5, 0], ["C", "4i", 0.3143, 0, 0.3857], ["C", "4i", 0.3983, 0, 0.3153]], "relaxed_in": "r²SCAN", "starting_structure": "a calculated one from the Alexandria database"}, "ground_state": {"method": "r²SCAN", "program": "our DFT code", "energy_above_hull_meV_per_atom": 57, "magnetic_order": "ferromagnetic", "kind_of_order_is_decided_in_this_method": false}, "notes_on_the_results": {"notes": ["Within 1.5 eV of the Fermi level the density of states, per eV and atom and averaged over about 0.1 eV, is highest (1.30) at −1.40 eV. It stays above half of that from −2.53 to −1.23 eV, which reaches beyond those 1.5 eV. Within 1.5 eV of the Fermi level it is lowest (0.32) at −0.05 eV.", "The remaining notes are on the crystal's structure and ground state.", "The magnetic order is undecided, since the lowest states are too close to rank with confidence."]}, "run_times": {"this_property": ["Our DFT code, r²SCAN single point with density of states (12 atoms, 10×10×10 k-mesh, 19×19×19 k-mesh for the density of states, spin-polarised): 4.9 min on 16 vCPUs (AMD EPYC)."]}}